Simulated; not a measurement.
{"formula": "Gd2Cu2O2SeS", "space_group": "P4mm", "property": "magnetic ground state among collinear orders", "method": {"name": "r²SCAN", "program": "dft", "known_error": "On compounds whose moments are Gd's in our tests, it told rightly whether a magnet has a net moment or is an antiferromagnet in 74 of 88, and gave a net moment to 14 of the 68 antiferromagnets. Its competing phases and elements may have used any of our builds. Put on one zero, their energies agreed within 0.13 meV per atom in nine of ten, but about one magnetic run in fifty ended in another state."}, "notes": ["The moments are spins alone, and a site's is that within a sphere whose radius is about 0.4 of its atom's shortest bond.", "A label such as Gd1 counts that element's sites, in the structure's order.", "The gap in r²SCAN is typically 20 to 30% too narrow, by our tests."], "caution": "Some of these results are doubtful; see the notes after them.", "structure": {"cell": {"a": 3.876, "c": 8.567}, "sites": [["Gd", "1a", 0, 0, 0], ["Gd", "1b", 0.5, 0.5, 0.2728], ["Cu", "2c", 0.5, 0, 0.6579], ["O", "2c", 0.5, 0, 0.1363], ["Se", "1a", 0, 0, 0.4673], ["S", "1b", 0.5, 0.5, 0.8157]], "relaxed_in": "r²SCAN", "starting_structure": "a calculated one from the Open Quantum Materials Database"}, "values": {"magnetic_order": "ferrimagnetic", "kind_of_order_is_decided_in_this_method": false, "net_moment_μB_per_formula_unit": 0.0, "site_moments_μB": {"Gd1": 6.84, "Gd2": -6.84}, "list_of_orders": [{"order": "the ground state's order (spins opposed in all of the Gd1–Gd2 pairs at 3.60 Å, none of the Gd1–Gd1 pairs at 3.88 Å and all of the Gd1–Gd2 pairs at 6.81 Å)", "energy_meV_per_magnetic_atom": -4.4}, {"order": "spins opposed in all of the Gd1–Gd2 pairs at 3.60 Å, none of the Gd1–Gd1 pairs at 3.88 Å and none of the Gd1–Gd2 pairs at 6.81 Å", "energy_meV_per_magnetic_atom": -4.4}, {"order": "spins opposed in half of the Gd1–Gd2 pairs at 3.60 Å, all of the Gd1–Gd1 pairs at 3.88 Å and half of the Gd1–Gd2 pairs at 6.81 Å", "energy_meV_per_magnetic_atom": -4.3}, {"order": "parallel spins", "energy_meV_per_magnetic_atom": 0}]}, "ground_state": {"method": "r²SCAN", "program": "dft", "energy_above_hull_meV_per_atom": 22}, "notes_on_the_results": {"notes": ["By their coarse meshes of k-points, the list's energies can be several meV off.", "The magnetic order is undecided, since the lowest states are too close to rank with confidence. One of them has a net moment of 7.0 μB per formula unit, and the values are for another. Its opposed Gd moments are equal, as in an antiferromagnet, and it counts as ferrimagnetic only because no symmetry relates their sites. Spins are opposed in all of the Gd1–Gd2 pairs at 3.60 Å and in none of the Gd1–Gd1 pairs at 3.88 Å.", "This is the lowest state found from eight collinear starts. The list's distances and energies, per Gd, are from rougher runs with fewer k-points, on the structure relaxed from parallel spins. With the full k-points, and relaxed only where that promised a gain, this state lies 4.4 meV per Gd below parallel spins. Relaxing this order promised next to no gain, so its structure is the one to which the parallel start relaxed. The list leaves out further states, from −3.3 up."]}}